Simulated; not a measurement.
{"formula": "Ca3SbP", "space_group": "Pmmn", "property": "electric field gradients and quadrupole couplings", "method": {"name": "r²SCAN+rVV10", "program": "dft", "known_error": "In our tests on 74 crystals, 83 quadrupole couplings of various elements lay typically 10% from the measured ones, and within 25% four times in five, though small ones can be far off."}, "notes": ["The gradients are for atoms at rest. Vzz is the tensor's principal value of largest size. A coupling is the size of eQVzz/h, for the isotope's tabulated quadrupole moment Q (Stone, IAEA, INDC(NDS)-0833, 2021). A site's number counts its element's sites in the structure's order.", "Spin–orbit coupling is left out, which can move the gradients at and beside Sb. In our tests it moved some heavy elements' by next to nothing, and Bi's in Bi₂Se₃ by over half.", "The remaining notes are on the crystal's structure and ground state.", "Without spin–orbit coupling, a narrow gap in r²SCAN+rVV10 of a compound of Sb, Te, Hg or Tl can be too wide as well as too narrow."], "caution": "Some of these results are doubtful; see the notes after them.", "structure": {"origin_choice": 2, "cell": {"a": 4.484, "b": 7.081, "c": 8.998}, "sites": [["Ca", "2a", 0.25, 0.25, 0.0741], ["Ca", "4e", 0.25, 0.0103, 0.6591], ["Sb", "2b", 0.25, 0.75, 0.1515], ["P", "2a", 0.25, 0.25, 0.3947]], "relaxed_in": "r²SCAN+rVV10", "starting_structure": "a calculated one from the Alexandria database"}, "values": {"sites": {"Ca1": {"Vzz_1e21_V_per_m2": -3.04, "asymmetry": 0.76, "isotope": "43Ca", "quadrupole_coupling_size_MHz": 3.0, "highest_NQR_line_MHz": 0.603}, "Ca2": {"Vzz_1e21_V_per_m2": 1.9, "asymmetry": 0.54, "isotope": "43Ca", "quadrupole_coupling_size_MHz": 1.88, "highest_NQR_line_MHz": 0.39}, "Sb": {"Vzz_1e21_V_per_m2": -9.72, "asymmetry": 0.18, "Vzz_axis": "along a", "isotope": "121Sb", "quadrupole_coupling_size_MHz": 128, "highest_NQR_line_MHz": 38.0}, "P": {"Vzz_1e21_V_per_m2": -1.15, "asymmetry": 0.99}}}, "ground_state": {"method": "r²SCAN+rVV10", "program": "dft", "energy_above_hull_meV_per_atom": 0, "magnetic_order": "none"}, "notes_on_the_results": {"notes": ["By Löwdin's projections, Sb's p orbital along the axis of Vzz holds 1.45 electrons, and the two across it 1.41 each on average. These counts move charge from anions to cations, so they compare only between sites with like neighbours, and to about 0.03 electron. In our tests an imbalance of under 0.2 electron followed the gradient poorly.", "Where the asymmetry is near 1, Vzz's sign and axis say little."]}, "run_times": {"this_property": ["r²SCAN+rVV10 single point with electric field gradients (10 atoms, 144 k-points): 19 s on 4 vCPUs (AMD EPYC).", "r²SCAN+rVV10 single point (10 atoms, 144 k-points): 26 s on 4 vCPUs (AMD EPYC).", "Together these used 3.0 vCPU-minutes."]}}